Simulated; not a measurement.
{"formula": "Fe19Si12O48", "space_group": "P-1", "property": "orbital make-up of the electronic states", "method": {"name": "r²SCAN+U (U = 2.5 eV on Fe), with Löwdin's projections of the states", "program": "our DFT code", "known_error": "In our tests on eleven compounds of Cr to Ni, VASP's U, which acts on other orbitals than our DFT code's, gave the d states 1 to 9 points more of the valence edge, in one made the lowest empty state another band's, and moved the d states' centre up by up to 0.4 eV and the anion's p down by up to 0.6 in the five where those were compared, while another choice of orbitals often changes a share by 10 to 60% of itself."}, "notes": ["Our DFT code projects the states on free atoms' orbitals, made orthogonal by Löwdin's method, and our own script averages over energy, so counts and shares are approximate.", "A shell's centre is the mean energy of the middle 80% of its filled states, over all its element's atoms, and its marks are the means around their 10% and 90% points. Its count includes its share of the bonds, so a formally empty shell has one too.", "What a shell has below the lowest energy that is counted, as in the 2s bands of N, O and F, is left out, so its count can be short.", "Energies are from the valence-band top, and states are counted down to −12 eV. A shell may have gaps between its marks, so its centre is a mean and needn't be a level. Weight in a distant band can pull a mark far out, and the centre too.", "The U lowers the filled states of the shell that it acts on and raises the empty ones, so these figures depend on its size.", "The shares of the highest filled and the lowest empty state are means over any states that are degenerate with them. Those within 0.3 eV can differ, since a flatter band nearby can outweigh that state.", "The rest of the states lies in shells that aren't named, such as most elements' outer s, or in no orbital, as between the atoms. Most metals' empty p shells aren't projected on, so their neighbours' counts and shares take in part of that weight.", "The remaining notes are on the crystal's structure and ground state.", "In our tests on oxides, the gap in r²SCAN with a U missed measured ones by 0.5 eV on average, and was about as often too wide as too narrow.", "r²SCAN+U can choose the wrong magnetic order, or give one to a crystal that really has none."], "caution": "The crystal's structure or ground state is in some doubt; see the notes after the results.", "structure": {"cell": {"a": 7.58, "b": 11.308, "c": 11.333, "alpha": 68.41, "beta": 74.8, "gamma": 81.65}, "sites": [["Fe", "1a", 0, 0, 0], ["Fe", "2i", 0.0705, 0.3257, 0.2724], ["Fe", "2i", 0.071, 0.3276, 0.7757], ["Fe", "2i", 0.2577, 0.0105, 0.2239], ["Fe", "2i", 0.2646, 0.0053, 0.7271], ["Fe", "2i", 0.3173, 0.8361, 0.5058], ["Fe", "2i", 0.3209, 0.3415, 0.4954], ["Fe", "2i", 0.3309, 0.3375, -0.0012], ["Fe", "2i", 0.3993, 0.6634, 0.2714], ["Fe", "2i", 0.413, 0.6642, 0.7815], ["Si", "2i", 0.0144, 0.7641, 0.4021], ["Si", "2i", 0.0517, 0.8038, 0.9024], ["Si", "2i", 0.2758, 0.5315, 0.1004], ["Si", "2i", 0.3243, 0.5681, 0.5979], ["Si", "2i", 0.3365, 0.096, 0.4078], ["Si", "2i", 0.3856, 0.1353, 0.9029], ["O", "2i", 0.0195, 0.0442, 0.169], ["O", "2i", 0.0303, 0.794, 0.0525], ["O", "2i", 0.0608, 0.2998, 0.1088], ["O", "2i", 0.0611, 0.528, 0.1825], ["O", "2i", 0.0811, 0.3171, 0.4482], ["O", "2i", 0.1298, 0.6742, 0.3192], ["O", "2i", 0.1353, 0.8746, 0.3919], ["O", "2i", 0.1611, 0.191, 0.6698], ["O", "2i", 0.185, 0.1454, 0.3188], ["O", "2i", 0.2039, 0.6668, 0.6691], ["O", "2i", 0.2172, 0.452, 0.606], ["O", "2i", 0.2619, 0.8153, 0.8166], ["O", "2i", 0.2583, 0.0014, 0.5557], ["O", "2i", 0.2681, 0.0331, 0.8927], ["O", "2i", 0.2994, 0.5338, 0.9542], ["O", "2i", 0.321, 0.2868, 0.8274], ["O", "2i", 0.3345, 0.3804, 0.1786], ["O", "2i", 0.3654, 0.1301, 0.0515], ["O", "2i", 0.3945, 0.6336, 0.1104], ["O", "2i", 0.4024, 0.8627, 0.1804], ["O", "2i", 0.4085, 0.6656, 0.4491], ["O", "2i", 0.4525, 0.2049, 0.4109], ["O", "2i", 0.4603, 0.9983, 0.3326], ["O", "2i", 0.4949, 0.4788, 0.3381]], "relaxed_in": "r²SCAN+U (U = 2.5 eV on Fe)", "starting_structure": "a calculated one from the Materials Project"}, "values": {"filled_shells": {"Fe 3d": {"electrons_per_atom": 5.9, "centre_eV": -5.5, "lower_mark_eV": -8.6, "upper_mark_eV": -1.4}, "Si 3p": {"electrons_per_atom": 0.9, "centre_eV": -6.14, "lower_mark_eV": -8.1, "upper_mark_eV": -3.6}, "O 2p": {"electrons_per_atom": 5.2, "centre_eV": -4.71, "lower_mark_eV": -7.7, "upper_mark_eV": -2.4}}, "shares_within_0.3_eV_of_the_valence_band_top_percent": {"Fe 3d": 91, "O 2p": 7, "the rest": 2}, "shares_within_0.3_eV_of_the_conduction_band_bottom_percent": {"Fe 3d": 91, "O 2p": 8, "Si 3p": 1, "the rest": 1}, "shares_of_the_highest_filled_state_percent": {"Fe 3d": 91, "O 2p": 8, "the rest": 1}, "shares_of_the_lowest_empty_state_percent": {"Fe 3d": 92, "O 2p": 5, "Si 3p": 1, "the rest": 2}, "other_spins_edge_below_the_valence_band_top_eV": 0.26, "other_spins_edge_above_the_conduction_band_bottom_eV": 0.01, "top_and_bottom_have_opposite_spins": true}, "ground_state": {"method": "r²SCAN+U", "program": "our DFT code", "energy_above_hull_meV_per_atom": 41, "magnetic_order": "ferrimagnetic"}, "notes_on_the_results": {"notes": ["The remaining notes are on the crystal's structure and ground state.", "The electrons with a U may settle in several states, and this is the lowest that a search found in this cell."]}, "run_times": {"this_property": ["Our DFT code, r²SCAN+U single point with density of states (79 atoms, 36 k-points, 288-point k-mesh for the density of states, spin-polarised): 46 min on 16 vCPUs (Intel Xeon)."]}}